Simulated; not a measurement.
{"formula": "V5Si", "space_group": "Cmmm", "property": "relaxed structure and formation energy", "method": {"name": "r²SCAN", "program": "dft", "known_error": "On alloys and other crystals with few anions or none in our tests, it missed measured formation enthalpies by 0.05 eV per atom and volumes by 1.5% on average. Its competing phases and elements may have used any of our builds. Put on one zero, their energies agreed within 0.13 meV per atom in nine of ten, but about one magnetic run in fifty ended in another state."}, "notes": ["A learned potential took the relaxation's first steps, and DFT finished it. No distortion of lower symmetry was looked for, except any that an order of spins or orbitals brings, so the crystal may be unstable against one.", "The hull is built from a list of measured and predicted phases of these elements, in the same method. Most of those were relaxed by a learned potential and then loosely by DFT, which in a few left the potential's cell as it was.", "In our tests the cohesive energies of 22 transition metals missed by 0.4 eV per atom on average, and a compound carries its elements' errors in proportion.", "The states at the Fermi level are averaged over about 0.1 eV.", "A label such as V1 counts that element's sites, in the structure's order.", "The formation energy is relative to bcc V and diamond Si."], "structure": {"cell": {"a": 4.222, "b": 8.736, "c": 4.247}, "sites": [["V", "2a", 0, 0, 0], ["V", "4i", 0, 0.3309, 0], ["V", "4j", 0, 0.1719, 0.5], ["Si", "2c", 0.5, 0, 0.5]], "relaxed_in": "r²SCAN", "before_relaxation": {"source": "a calculated one from the Alexandria database", "space_group": "Cmmm", "cell": {"a": 4.248, "b": 8.776, "c": 4.269}, "sites": [["V", "2a", 0, 0, 0], ["V", "4i", 0, 0.331, 0], ["V", "4j", 0, 0.1712, 0.5], ["Si", "2c", 0.5, 0, 0.5]]}}, "values": {"formation_energy_eV_per_atom": -0.249, "energy_above_hull_meV_per_atom": 103, "cohesive_energy_eV_per_atom": 4.92, "band_gap_eV": 0.0, "states_at_fermi_level_per_eV_per_atom": 0.91, "unenhanced_sommerfeld_coefficient_mJ_per_K2_per_mol_of_atoms": 2.14, "density_g_per_cm3": 6.0, "volume_Å3_per_atom": 13.05, "magnetic_order": "none", "dimensions_of_bonding": 3, "is_polar": false, "nearest_neighbours_Å": {"V–V": 2.51, "V–Si": 2.59}, "neighbours": {"V1": "10 V (4 at 2.58, 4 at 2.60 and 2 at 2.89 Å) and 4 Si at 2.99 Å", "V2": "12 V (6 at 2.54 to 2.58 and 6 at 2.89 to 2.99 Å) and 2 Si at 2.59 Å", "V3": "11 V (6 at 2.51 to 2.60 and 5 at 2.99 to 3.00 Å) and 3 Si (2 at 2.59 and 1 at 2.87 Å)", "Si": "14 V (8 at 2.59, 2 at 2.87 and 4 at 2.99 Å)"}, "lowest_mixture_of_other_formulas": [{"formula": "V13Si3", "space_group": "Fm-3", "share_of_atoms": 0.889, "formation_energy_eV_per_atom": -0.395, "structure_is_from": "our own calculations"}, {"formula": "V", "share_of_atoms": 0.111}], "energy_above_that_mixture_meV_per_atom": 103}, "notes_on_the_results": {"notes": ["Another structure of this formula, one from Alexandria in space group Cmmm too but with its atoms arranged differently, lies 33 meV per atom below the crystal. That structure has a formation energy of −0.282 eV per atom and 13.0 Å³ per atom, and is listed with 6 atoms in its primitive cell. On its own mesh of k-points, that structure's gap is zero in r²SCAN.", "No lower state came from starting with parallel or opposed spins. The first, coarse run had moments, which died in the relaxation."]}, "run_times": {"relaxation_and_ground_state": ["The learned potential PET-OMat, first guess at the structure, which DFT may not use (6 atoms): 12 s on 4 vCPUs (AMD EPYC).", "r²SCAN single point, 16 runs: from 7 s (6 atoms, 400 k-points, light settings) to 30 s (12 atoms, 240 k-points, spin-polarised, light settings) on 4 vCPUs (AMD EPYC), summing to 4.4 min.", "r²SCAN single point, 2 runs (12 atoms, 288 k-points, spin-polarised, light settings): 9 to 14 s each on 16 vCPUs (AMD EPYC).", "r²SCAN relaxation, 2 runs (6 atoms, 560 k-points, spin-polarised, 5 steps): 16 to 18 s each on 16 vCPUs (AMD EPYC).", "r²SCAN single point with band energies (6 atoms, 640 k-points, bands at 460 k-points): 7 s on 16 vCPUs (AMD EPYC).", "Together these used 35 vCPU-minutes."]}}